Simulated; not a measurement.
{"formula": "Sr2SeO5", "space_group": "I4mm", "property": "electric field gradients and quadrupole couplings", "method": {"name": "r²SCAN", "program": "dft", "known_error": "In our tests on 74 crystals, 83 quadrupole couplings of various elements lay typically 10% from the measured ones, and within 25% four times in five, though small ones can be far off."}, "notes": ["The gradients are for atoms at rest. Vzz is the tensor's principal value of largest size. A coupling is the size of eQVzz/h, for the isotope's tabulated quadrupole moment Q (Stone, IAEA, INDC(NDS)-0833, 2021). A site's number counts its element's sites in the structure's order.", "The remaining notes are on the crystal's structure and ground state.", "The gap in r²SCAN is typically 20 to 30% too narrow, by our tests."], "values": {"sites": {"Sr": {"Vzz_1e21_V_per_m2": 2.35, "asymmetry": 0.56, "isotope": "87Sr", "quadrupole_coupling_size_MHz": 17.3, "highest_NQR_line_MHz": 2.82}, "Se": {"Vzz_1e21_V_per_m2": -1.11, "asymmetry": 0.0}, "O1": {"Vzz_1e21_V_per_m2": 15.5, "asymmetry": 0.0, "Vzz_axis": "along c (towards a neighbouring Se)", "isotope": "17O", "quadrupole_coupling_size_MHz": 9.6, "highest_NQR_line_MHz": 2.88}, "O2": {"Vzz_1e21_V_per_m2": 14.2, "asymmetry": 0.44, "Vzz_axis": "towards a neighbouring Se", "isotope": "17O", "quadrupole_coupling_size_MHz": 8.8, "highest_NQR_line_MHz": 2.55}}}, "structure": {"cell": {"a": 5.742, "c": 7.209}, "sites": [["Sr", "4b", 0, 0.5, 0], ["Se", "2a", 0, 0, 0.2314], ["O", "2a", 0, 0, 0.0017], ["O", "8c", 0.2128, 0.2128, 0.2826]], "relaxed_in": "r²SCAN", "starting_structure": "a calculated one from the Alexandria database"}, "ground_state": {"method": "r²SCAN", "program": "dft", "energy_above_hull_meV_per_atom": 89, "magnetic_order": "none"}, "notes_on_the_results": {"notes": ["By Löwdin's projections, O1's p orbital along the axis of Vzz holds 1.37 electrons, and the two across it 1.78 each on average; O2's p orbital along the axis of Vzz holds 1.39 electrons, and the two across it 1.77 each on average. These counts move charge from anions to cations, so they compare only between sites with like neighbours, and to about 0.03 electron. In our tests such counts followed large changes of a gradient, but not always those of about 10%."]}, "run_times": {"this_property": ["r²SCAN single point with electric field gradients (8 atoms, 7×7×7 k-mesh): 10 s on 4 vCPUs (AMD EPYC).", "r²SCAN single point (8 atoms, 7×7×7 k-mesh): 11 s on 4 vCPUs (AMD EPYC).", "Together these used 84 vCPU-seconds."]}}